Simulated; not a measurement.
{"formula": "CrO3", "space_group": "Ama2", "property": "electronic permittivity and Born charges", "method": {"name": "HSE06 perturbation theory, with the ions held, on the structure from r²SCAN+rVV10", "program": "dft", "known_error": "In our tests of HSE06 on 19 crystals without moments, the electronic permittivity was typically 2% from the measured one, and at worst 35% too low."}, "notes": ["The indices and the reflectance, at normal incidence, hold well below the gap and above the vibrations, and the polarisability is by Clausius and Mossotti's relation. A single permittivity is a mean over directions, and the single index and the reflectance follow from the mean electronic permittivity. The principal indices are listed lowest first, and the birefringence is their spread.", "Tensors have x along a and y in the plane of a and b, and a Born tensor is that of the atom at its site's listed position, with a row for each direction of the field. An element's sites are numbered in the structure's order.", "The structure's stability wasn't tested in HSE06.", "The remaining notes are on the crystal's structure and ground state.", "The gap in r²SCAN+rVV10 is typically 20 to 30% too narrow, by our tests."], "structure": {"cell": {"a": 5.684, "b": 8.253, "c": 4.683}, "sites": [["Cr", "4b", 0.25, 0.1033, 0], ["O", "4a", 0, 0, 0.1158], ["O", "4b", 0.25, 0.1192, 0.6679], ["O", "4b", 0.25, 0.2778, 0.1313]], "relaxed_in": "r²SCAN+rVV10", "starting_structure": "a calculated one from the Materials Project"}, "values": {"electronic_permittivity": 3.78, "refractive_index": 1.94, "principal_refractive_indices": [1.787, 1.852, 2.17], "birefringence": 0.383, "reflectance_below_the_gap": 0.103, "electronic_polarisability_Å3_per_formula_unit": 6.3, "electronic_permittivity_tensor": [[4.71, 0, 0], [0, 3.43, 0], [0, 0, 3.19]], "born_charges_e": [{"site": "Cr", "mean": 4.25, "tensor": [[6.23, 0, 0], [0, 3.39, -0.16], [0, 0.56, 3.14]]}, {"site": "O1", "mean": -2.39, "tensor": [[-5.19, -2.72, 0], [-1.51, -1.41, 0], [0, 0, -0.57]]}, {"site": "O2", "mean": -0.86, "tensor": [[-0.48, 0, 0], [0, -0.28, 0.15], [0, 0.08, -1.83]]}, {"site": "O3", "mean": -1.0, "tensor": [[-0.56, 0, 0], [0, -1.7, -0.74], [0, -0.95, -0.75]]}]}, "measured": ["Measured on CrO3 (Ama2): refractive index 1.722 (film, at 248 nm).", "Measured on CrO3 (Ama2): refractive index 1.874 (film, at 564 nm)."], "ground_state": {"method": "r²SCAN+rVV10", "program": "dft", "energy_above_hull_meV_per_atom": 43, "magnetic_order": "none"}, "run_times": {"this_property": ["HSE06 single point (8 atoms, 45 k-points): 8 s on 16 vCPUs (AMD EPYC).", "HSE06 DFPT permittivity and Born charges with their ground state (8 atoms, 45 k-points, 96-point k-mesh for the field's response in a reduced basis, 288-point k-mesh for the sum of the electric susceptibility, 3×3×3 k-mesh for the exact exchange in that response): 28 min on 32 vCPUs (AMD EPYC).", "Together these used 15 vCPU-hours."]}}